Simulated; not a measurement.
{"formula": "CeMgTl", "space_group": "P-62m", "property": "surface energy and work function", "of": {"face": "(1 0 -1 1)", "terminations": ["Mg, with Ce at 0.29 Å beneath it as cut", "Ce, with Mg at 0.66 Å beneath it as cut"]}, "method": {"name": "r²SCAN on a slab", "program": "dft", "known_error": "In our r²SCAN tests on four faces of Fe and Ni, work functions were 0.25 to 1.0 eV too low, and Fe's mean surface energy matched measurement; other magnets' are untested."}, "notes": ["The slab was started in the crystal's magnetic order, and no other was tried at the face.", "Its f electrons can settle in other orbitals than the crystal's, which isn't checked directly. In our tests that moved a metal's surface energy by about 0.1 J/m², and made an oxide's far too high.", "The surface stress is rough: in our test on one face of a metal, it went from 0.8 to 1.9 N/m with the mesh and the thickness.", "The moments are sizes, for each element's outermost atoms, however deep those lie. Each is within a sphere whose radius is about 0.4 of its atom's shortest bond, so a change in that bond at the face changes the value by that alone.", "The cut breaks 14.0 Ce–Mg (3.52 to 3.75 Å), 9.3 Ce–Tl (3.33 Å), 6.2 Ce–Ce (4.01 Å), 6.2 Mg–Tl (3.01 to 3.05 Å) and 3.1 Mg–Mg (3.25 Å) bonds per nm², for the two new faces together.", "The slab's two sides differ, so its energy and stress are their means, and any pair of numbers is in the order of the terminations.", "The slab is bare and stoichiometric. A learned potential (PET-OMat) chose its cut and starting positions, from which r²SCAN relaxed it, with its middle held. A reconstruction may have been missed, and no other thickness was tried.", "The values leave out spin–orbit coupling.", "The remaining notes are on the crystal's structure and ground state.", "r²SCAN leaves the 4f electron of trivalent Ce at the Fermi level, which can make an insulator a metal. A partly filled 4f shell has several states in r²SCAN, and a calculation can end in one that is up to 0.1 eV per atom above the lowest.", "r²SCAN can give a metal moments that are too large, or that the real one lacks, and can choose the wrong order."], "caution": "Some of these results are doubtful; see the notes after them.", "values": {"mean_surface_energy_J_per_m2": 1.03, "work_function_eV": [2.92, 2.72], "mean_tensile_surface_stress_averaged_over_directions_N_per_m": 0.5, "outer_atoms_move_out_from_slab_middle_A": [{"Mg": -0.25}, {"Ce": -0.23}], "moment_within_spheres_of_topmost_atoms_μB": [{"Ce": 1.26}, {"Ce": 1.22}], "their_moment_within_spheres_in_the_crystal_μB": [{"Ce": 1.09}, {"Ce": 1.09}]}, "structure": {"cell": {"a": 7.777, "c": 4.794}, "sites": [["Ce", "3f", 0.4262, 0, 0], ["Mg", "3g", 0.7584, 0, 0.5], ["Tl", "1a", 0, 0, 0], ["Tl", "2d", "1/3", "2/3", 0.5]], "relaxed_in": "r²SCAN", "starting_structure": "a measured one from the Crystallography Open Database", "slab": {"atoms": 54, "thickness_A": 11.7, "surface_cell": {"a": 7.78, "b": 16.53, "gamma": 90.0}}}, "ground_state": {"method": "r²SCAN", "program": "dft", "energy_above_hull_meV_per_atom": 0, "magnetic_order": "antiferromagnetic"}, "notes_on_the_results": {"notes": ["Those differ slightly, which adds to the error of any difference between the runs, and can by itself fail a check.", "Another cut of this face, which the learned potential puts about as low or lower, wasn't calculated to the end or failed a check.", "The remaining notes are on the crystal's structure and ground state.", "Spin–orbit coupling takes the ground state's density of states at the Fermi level from 0.06 to 0.09 per eV per atom."]}, "run_times": {"this_property": ["The learned potential PET-OMat, first guess at the structure, which DFT may not use (18 atoms): 9 s on 4 vCPUs (Intel Xeon).", "The learned potential PET-OMat, screening and relaxations of candidate slabs, 5 runs: from 49 s (at most 96 atoms, 1 face) to 2.9 min (at most 96 atoms, 9 faces) on 16 vCPUs (AMD EPYC), summing to 7.6 min.", "r²SCAN relaxation in a fixed cell, with its SCF unconverged, 4 runs (spin-polarised, cell with vacuum): from 17 min (36 atoms, 20 k-points) to 2.5 h (54 atoms, 15 k-points) on 16 vCPUs, summing to 4.4 h.", "r²SCAN relaxation in a fixed cell, 2 runs (36 atoms, spin-polarised, cell with vacuum): 75 min (25 k-points, 7 steps) and 2.1 h (20 k-points, 6 steps) on 32 vCPUs (Intel Xeon).", "r²SCAN single point, with its SCF unconverged, 2 runs (36 atoms, spin-polarised, cell with vacuum): 47 min (42 k-points) and 4.2 h (49 k-points) on 16 vCPUs.", "r²SCAN single point, 2 runs (36 atoms, spin-polarised, cell with vacuum): 65 min (49 k-points) and 4.6 h (42 k-points) on 32 vCPUs (Intel Xeon).", "r²SCAN single point, 2 runs (18 atoms, spin-polarised): 2.4 min (7×7×7 k-mesh) and 9.3 min (420 k-points) on 16 vCPUs.", "r²SCAN relaxation in a fixed cell (54 atoms, 15 k-points, spin-polarised, cell with vacuum, 10 steps): 22 min on 16 vCPUs (Intel Xeon).", "r²SCAN single point, 2 runs (spin-polarised): 3.4 min (18 atoms, 476 k-points) and 23 min (54 atoms, 28 k-points, cell with vacuum) on 16 vCPUs.", "r²SCAN relaxation in a fixed cell, out of memory (54 atoms, 15 k-points, spin-polarised, cell with vacuum): 2 s on 32 vCPUs (Intel Xeon).", "Together these used 457 vCPU-hours.", "These runs were for 4 cuts of its faces together."]}}